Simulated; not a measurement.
{"formula": "Tm2CdS4", "space_group": "Fd-3m", "property": "relaxed structure and ground state", "method": {"name": "LDA", "program": "our DFT code", "in_general": "The crystal is relaxed with density functional theory in our DFT code, a plane-wave PAW code, using LDA, the local density approximation, with spin. DFT starts from a learned potential's guess (PET-MAD or PET-OMat) where that lies near the starting structure, and from the starting structure too where the guess goes far. A few collinear magnetic orders are tried wherever a moment survives, and the relaxation keeps the starting symmetry unless such an order lowers it. All this is at 0 K, for perfectly ordered crystals, without zero-point energy, spin–orbit coupling, a Hubbard U or long-range dispersion forces.", "caveats": ["Tm's empty 4f level may really lie below the conduction band, and narrow the gap.", "Holding 4f in the core can leave false steps in formation energy against La and Lu, which keep it in the valence. We haven't measured them in LDA. A frozen 4f shell overstates the lanthanides' contraction. In our r²SCAN tests against measured cells, insulators' volumes were typically 2% too large with Pr or Nd and 1 to 2% too small with Dy to Tm, against 0.5% too large with Y, La or Lu.", "Its PAW files were made for PBE, and in tests two programs' LDA formation energies typically differed by 0.01 eV per atom, and by 0.02 in oxides.", "Our PAW files hold the 4f electrons of Tm in the core, as those of a trivalent ion, so its 4f moments and levels are left out unless a method treats that shell by name."]}, "notes": ["Tm is calculated as trivalent, with its 4f electrons held in the core, so their moment and levels are left out. Its PAW file is pslibrary's, regenerated by Quantum ESPRESSO 7.5's atomic code with an added f projector that was set by agreement with VASP.", "Holding 4f in the core can leave false steps in formation energy against La and Lu, which keep it in the valence. We haven't measured them in LDA. A frozen 4f shell overstates the lanthanides' contraction. In our r²SCAN tests against measured cells, insulators' volumes were typically 2% too large with Pr or Nd and 1 to 2% too small with Dy to Tm, against 0.5% too large with Y, La or Lu. Tm's empty 4f level may really lie below the conduction band, and narrow the gap."], "values": {"volume_Å3_per_atom": 23.11, "density_g_per_cm3": 5.94, "formation_energy_eV_per_atom": -1.727, "band_gap_eV": 0.86, "least_direct_gap_eV": 0.86, "magnetic_order_without_4f_moments": "none"}, "structure": {"origin_choice": 2, "cell": {"a": 10.898}, "sites": [["Tm", "16c", 0, 0, 0], ["Cd", "8b", 0.375, 0.375, 0.375], ["S", "32e", 0.2427, 0.2427, 0.2427]], "relaxed_in": "LDA", "starting_structure": "a calculated one from the Materials Project", "before_relaxation": {"space_group": "Fd-3m", "origin_choice": 2, "cell": {"a": 11.115}, "sites": [["Tm", "16c", 0, 0, 0], ["Cd", "8b", 0.375, 0.375, 0.375], ["S", "32e", 0.242, 0.242, 0.242]]}}, "notes_on_the_results": {"notes": ["Relaxed Tm₂CdS₄: space group Fd-3m, 14 atoms in the primitive cell, 23.11 Å³ per atom, 5.94 g/cm³", "Neighbours: Tm has 6 S at 2.65 Å [TmS₆ octahedron, angles 87 to 93°]. Cd has 4 S at 2.50 Å [CdS₄ tetrahedron]. S has 1 Cd at 2.50 Å and 3 Tm at 2.65 Å. The shortest Tm–Tm distance is 3.85 Å.", "Formation energy: −1.727 eV per atom, from hcp Tm (space group P6_3/mmc), hcp Cd (space group P6_3/mmc) and orthorhombic S₈ (space group Fddd).", "Magnetism: no moments survive from a start with parallel spins. Tm's 4f moment is left out, since its 4f electrons are held in the core.", "Band gap (LDA): 0.86 eV, direct, at Γ."]}, "run_times": {"this_calculation": ["The learned potential PET-OMat, first guess at the structure, which DFT may not use (14 atoms): 7 s on 4 vCPUs (AMD EPYC).", "Our DFT code, LDA single point, 3 runs (14 atoms): from 3 s (128 k-points) to 7 s (3×3×3 k-mesh, spin-polarised) on 4 vCPUs, summing to 16 s.", "Our DFT code, LDA relaxation (14 atoms, 4×4×4 k-mesh, 5 steps): 15 s on 4 vCPUs (AMD EPYC).", "Our DFT code, LDA single point with band energies, 2 runs (14 atoms, 4×4×4 k-mesh): 4 s (bands at 2 k-points) and 7 s (bands at 32 k-points) on 4 vCPUs (AMD EPYC).", "Together these used 3.3 vCPU-minutes."]}}